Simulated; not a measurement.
{"formula": "K2NpPuBr8", "space_group": "P-1", "property": "orbital make-up of the electronic states", "method": {"name": "r²SCAN+U (U = 1 eV on Np and 1 eV on Pu), with Löwdin's projections of the states", "program": "dft", "known_error": "We haven't tested it with a U on an f shell, and without a U another choice of orbitals often changes a share by 10 to 60% of itself, and typically moves a centre by 0.1 eV, or by 0.3 for an early metal's d and 0.7 for a metal's p."}, "notes": ["The DFT code projects the states on free atoms' orbitals, made orthogonal by Löwdin's method, and our own script averages over energy, so counts and shares are approximate.", "A shell's centre is the mean energy of the middle 80% of its filled states, over all its element's atoms, and its marks are the means around their 10% and 90% points. Its count includes its share of the bonds, so a formally empty shell has one too.", "Energies are from the valence-band top, and states are counted down to −12 eV, or −17 for K 3p, Np 6d, Pu 6d and Br 4p. A shell may have gaps between its marks, so its centre is a mean and needn't be a level. Weight in a distant band can pull a mark far out, and the centre too.", "The U lowers the filled states of the shell that it acts on and raises the empty ones, so these figures depend on its size.", "In reality the 5f states of Np and Pu are much changed by spin–orbit coupling and by correlation, which are left out, so their figures are only a rough guide.", "The shares of the highest filled and the lowest empty state are means over any states that are degenerate with them. Those within 0.3 eV can differ, since a flatter band nearby can outweigh that state.", "The rest of the states lies in shells that aren't named, such as most elements' outer s, or in no orbital, as between the atoms. Most metals' empty p shells aren't projected on, so their neighbours' counts and shares take in part of that weight.", "The d shells of Np and Pu are wide enough to take in part of the neighbours' states, so their weight in the filled states can be too high.", "These states are calculated without spin–orbit coupling, which would split Br 4p.", "The remaining notes are on the crystal's structure and ground state.", "The ground state's moments on neptunium and plutonium are the spins alone, without the orbital moments that spin–orbit coupling brings. The real moments on neptunium and plutonium, and their order, may be quite different, or they may vanish.", "r²SCAN+U can choose the wrong magnetic order, or give one to a crystal that really has none."], "caution": "The crystal's structure or ground state is in some doubt; see the notes after the results.", "values": {"filled_shells": {"K 3p": {"electrons_per_atom": 6.0, "centre_eV": -12.87, "lower_mark_eV": -13.0, "upper_mark_eV": -12.8}, "Np 6d": {"electrons_per_atom": 1.6, "centre_eV": null, "lower_mark_eV": null, "upper_mark_eV": -2.0}, "Np 5f": {"electrons_per_atom": 4.2, "centre_eV": -0.39, "lower_mark_eV": -1.8, "upper_mark_eV": -0.1}, "Pu 6d": {"electrons_per_atom": 1.8, "centre_eV": null, "lower_mark_eV": null, "upper_mark_eV": -2.1}, "Pu 5f": {"electrons_per_atom": 5.3, "centre_eV": -1.02, "lower_mark_eV": -2.2, "upper_mark_eV": -0.5}, "Br 4p": {"electrons_per_atom": 5.4, "centre_eV": -2.25, "lower_mark_eV": -3.3, "upper_mark_eV": -1.4}}, "shares_within_0.3_eV_of_the_valence_band_top_percent": {"Np 5f": 81, "Br 4p": 15, "Pu 5f": 3, "the rest": 1}, "shares_within_0.3_eV_of_the_conduction_band_bottom_percent": {"Pu 5f": 92, "Br 4p": 7, "the rest": 1}, "shares_of_the_highest_filled_state_percent": {"Np 5f": 77, "Br 4p": 20, "Pu 5f": 2, "the rest": 1}, "shares_of_the_lowest_empty_state_percent": {"Pu 5f": 93, "Br 4p": 5, "Np 5f": 1, "the rest": 1}, "other_spins_edge_below_the_valence_band_top_eV": 1.26, "other_spins_edge_above_the_conduction_band_bottom_eV": 1.67, "top_and_bottom_have_opposite_spins": false}, "structure": {"cell": {"a": 6.945, "b": 7.515, "c": 9.033, "alpha": 90.27, "beta": 90.51, "gamma": 91.96}, "sites": [["K", "2i", 0.499, 0.4982, 0.2508], ["Np", "1a", 0, 0, 0], ["Pu", "1b", 0, 0, 0.5], ["Br", "2i", 0.2266, 0.8636, 0.2519], ["Br", "2i", 0.2296, 0.8678, 0.75], ["Br", "2i", 0.2314, 0.3204, 0.996], ["Br", "2i", 0.2291, 0.317, 0.4989]], "relaxed_in": "r²SCAN+U (U = 1 eV on Np and 1 eV on Pu)", "starting_structure": "a calculated one from the Alexandria database"}, "ground_state": {"method": "r²SCAN+U", "program": "dft", "energy_above_hull_meV_per_atom": 61, "magnetic_order": "ferromagnetic", "kind_of_order_is_decided_in_this_method": false}, "notes_on_the_results": {"notes": ["Part of Np 6d lies far down, among the s bands, which pull its lower mark down to −14.5 eV, and can pull its centre too, which comes out at −4.28 eV, so neither is given as a value.", "Part of Pu 6d lies far down, among the s bands, which pull its lower mark down to −14.6 eV, and can pull its centre too, which comes out at −4.84 eV, so neither is given as a value.", "The highest energy at which K 3p holds most of the states is −12.68 eV, and the next band begins 8.80 eV above that.", "The remaining notes are on the crystal's structure and ground state.", "The magnetic order is undecided, since the lowest states are too close to rank with confidence.", "The electrons with a U may settle in several states, and this is the lowest that a search found in this cell. An order of f orbitals can distort a crystal far more here than it really does."]}, "run_times": {"this_property": ["r²SCAN+U single point with density of states (12 atoms, 48 k-points, 384-point k-mesh for the density of states, spin-polarised): 2.9 min on 16 vCPUs (Intel Xeon)."]}}